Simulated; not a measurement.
{"formula": "HfOS", "space_group": "P2_13", "property": "elastic stiffness", "method": {"name": "r²SCAN, from the stresses under strains of about 1% with the atoms relaxed, at 0 K", "program": "dft", "known_error": "In our tests of r²SCAN on semiconductors and insulators without moments, the bulk modulus was typically 6% from the measured one (167 crystals), and the shear modulus 4%, mostly too high (57)."}, "notes": ["The constants are the independent ones, in Voigt's notation.", "The first three moduli are a polycrystal's, as Hill's means of Reuss's and Voigt's bounds, and they give the sound speeds and the Debye temperature. The hydrostatic bulk modulus is a single crystal's, in the limit of zero pressure. The minimum conductivity is Cahill's estimate of what vibrations alone would carry in the same solid fully disordered, at high temperature, and isn't the crystal's.", "An elastically stable crystal can still have unstable vibrations.", "The values leave out spin–orbit coupling.", "The remaining notes are on the crystal's structure and ground state.", "The gap in r²SCAN is typically 20 to 30% too narrow, by our tests.", "With spin–orbit coupling a gap in r²SCAN is usually too narrow, so it needn't be nearer the real one than the gap without."], "caution": "The crystal's structure or ground state is in some doubt; see the notes after the results.", "structure": {"cell": {"a": 5.681}, "sites": [["Hf", "4a", 0.32, 0.32, 0.32], ["O", "4a", 0.9048, 0.9048, 0.9048], ["S", "4a", 0.5812, 0.5812, 0.5812]], "relaxed_in": "r²SCAN", "starting_structure": "a calculated one from the Materials Project"}, "values": {"bulk_modulus_GPa": 151, "shear_modulus_GPa": 64.8, "young_modulus_GPa": 170, "poisson_ratio": 0.31, "elastically_stable": true, "elastic_constants_GPa": {"C11": 236, "C12": 109, "C44": 65.8}, "density_g_per_cm3": 8.21, "hydrostatic_bulk_modulus_GPa": 151, "bulk_modulus_bounds_GPa": [151, 151], "shear_modulus_bounds_GPa": [64.8, 64.8], "universal_anisotropy_index": 0.0, "bulk_over_shear_modulus": 2.33, "young_moduli_along_x_y_z_GPa": [167, 167, 167], "linear_compressibilities_along_x_y_z_per_TPa": [2.2, 2.2, 2.2], "longitudinal_sound_speed_km_per_s": 5.38, "transverse_sound_speed_km_per_s": 2.81, "mean_sound_speed_km_per_s": 3.14, "debye_temperature_K": 377, "minimum_lattice_thermal_conductivity_W_per_m_K": 0.99}, "ground_state": {"method": "r²SCAN", "program": "dft", "energy_above_hull_meV_per_atom": 0, "magnetic_order": "none"}, "notes_on_the_results": {"notes": ["The remaining notes are on the crystal's structure and ground state.", "Learned potentials relaxed some other structures of this formula and put them higher, and DFT didn't calculate them, so one may still be lower."]}, "run_times": {"this_property": ["r²SCAN relaxation in a fixed cell for the elastic constants, 2 runs (12 atoms, 5×5×5 k-mesh, 6 steps): 31 to 37 s each on 16 vCPUs (AMD EPYC)."]}}